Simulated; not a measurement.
{"formula": "FePO4·H2O", "space_group": "C2/c", "property": "lattice thermal conductivity", "of": {"temperature_K": 300}, "method": {"name": "the phonons' Boltzmann equation with three-phonon, four-phonon and isotope scattering but none by spins, and wave-like tunnelling between branches, on forces from r²SCAN+U", "program": "The DFT code, phono3py 4.13 and FourPhonon 1.3, with our own scripts for the force constants", "known_error": "In our test of r²SCAN near 300 K on 44 crystals that are bonded in three dimensions, it lay typically 13% above single crystals' measured values and 50% above polycrystals', and one in ten was off by a factor of 2. None of those was a metal or a magnet, or held hydrogen."}, "notes": ["The crystal is taken as perfectly ordered, and any mixing of its elements on one kind of site, as in a solid solution, would usually lower the conductivity, and greatly if their masses differ widely.", "The conductivity is a mean over directions, for the perfect lattice as it is at 0 K, whether or not that survives to this temperature.", "The force constants were fitted to the forces in 40 randomly displaced supercells, with Born charges found by perturbation theory with PBEsol+U, on the crystal as relaxed in that, with a U of 3.5 eV on Fe.", "The forces are those of the antiferromagnetic state that was calculated, at 0 K. Heat that the spins carry is left out, and so is their scattering of phonons. That scattering would lower the lattice's part, above all where the spins are disordered. In our test at 300 K, MnF₂, MnO and MnTe, and NiO and Fe₂O₃ with a U, came out at 0.7 to 1.4 times their measured conductivities, but Cr₂O₃ at 3.4 times.", "The strongest bonds set the cubic forces' share, which says little of a loosely held atom.", "The carriers' medians are weighted by the heat that each mode carries, and that of the free path needn't be the product of the other two. These medians follow whichever modes still carry the heat, so more scattering can raise them.", "Branches are counted from the lowest at each wavevector.", "The phonons' mesh has 350 wavevectors, and a listed mode's share of the heat is that of all its equivalent wavevectors together. The modes nearest Γ also stand for the longer waves that the mesh misses, so their shares, and those of the lowest frequencies, depend on the mesh.", "Tunnelling between branches is in the conductivity, and is left out of the shares of the heat and of the medians.", "Hydrogen's zero-point motion is large, and its effect on the force constants is left out. In our test, r²SCAN gave LiH 1.5 times its measured conductivity, and NaH 3 times a pressed pellet's.", "An element's sites are numbered in the order in which the structure lists them.", "The heat capacity and the diffusivity too are the vibrations' alone.", "Wavevectors q are in the reciprocal axes of the conventional cell.", "The remaining notes are on the crystal's structure and ground state.", "In our tests on oxides, the gap in r²SCAN with a U missed measured ones by 0.5 eV on average, and was about as often too wide as too narrow.", "r²SCAN+U can choose the wrong magnetic order, or give one to a crystal that really has none."], "values": {"conductivity_W_per_m_K": 5.8, "conductivity_by_axis_W_per_m_K": {"a": 6.5, "b": 6.3, "c": 5.6}, "principal_conductivities_W_per_m_K": [4.2, 6.3, 6.9], "isotopically_pure_conductivity_W_per_m_K": 5.8, "conductivity_in_100_nm_grains_W_per_m_K": 4.4, "conductivity_by_axis_within_one_100_nm_grain_W_per_m_K": {"a": 5.2, "b": 4.7, "c": 4.2}, "frequency_below_which_heat_is_carried_in_100_nm_grains_cm-1": {"50%": 92, "90%": 261}, "percent_of_heat_by_the_lowest_three_branches_in_100_nm_grains": 67, "lattice_thermal_diffusivity_mm2_per_s": 2.5, "isochoric_heat_capacity_MJ_per_m3_K": 2.36, "heat_carriers": {"median_free_path_nm": 23, "median_speed_km_per_s": 3.3, "median_lifetime_ps": 6.6, "percent_of_heat_capacity_that_carries_half_the_heat": 1.4}, "frequency_below_which_heat_is_carried_cm-1": {"50%": 78, "90%": 207}, "percent_of_heat_by_frequency_cm-1": {"0 to 50": 21, "50 to 100": 43, "100 to 150": 17, "150 to 200": 8, "200 to 250": 3, "250 to 300": 2, "300 to 350": 2, "over 350": 4}, "percent_of_heat_by_branch": {"1": 24, "2": 28, "3": 23, "4": 5, "5": 3, "6": 2, "7 to 54": 16}, "modes_that_carry_the_most_heat": [{"branch": 3, "at": "q = (0, 0, 1/5)", "equivalent_wavevectors": 2, "frequency_cm-1": 57, "speed_km_per_s": 6.2, "lifetime_ps": 19, "percent_of_heat": 3.5}, {"branch": 3, "at": "q = (0, 1/5, 0)", "equivalent_wavevectors": 2, "frequency_cm-1": 54, "speed_km_per_s": 6.1, "lifetime_ps": 19, "percent_of_heat": 3.3}, {"branch": 3, "at": "q = (1/7, 0, −1/5)", "equivalent_wavevectors": 2, "frequency_cm-1": 77, "speed_km_per_s": 7.3, "lifetime_ps": 8.3, "percent_of_heat": 2.1}, {"branch": 2, "at": "q = (1/7, 1/5, 0)", "equivalent_wavevectors": 4, "frequency_cm-1": 49, "speed_km_per_s": 4.3, "lifetime_ps": 14, "percent_of_heat": 2.0}, {"branch": 2, "at": "q = (1/7, 1/5, −1/5)", "equivalent_wavevectors": 4, "frequency_cm-1": 47, "speed_km_per_s": 3.2, "lifetime_ps": 24, "percent_of_heat": 2.0}, {"branch": 2, "at": "q = (1/7, 0, 0)", "equivalent_wavevectors": 2, "frequency_cm-1": 34, "speed_km_per_s": 4.2, "lifetime_ps": 26, "percent_of_heat": 1.9}, {"branch": 1, "at": "q = (0, 1/5, 1/5)", "equivalent_wavevectors": 4, "frequency_cm-1": 45, "speed_km_per_s": 3.3, "lifetime_ps": 21, "percent_of_heat": 1.8}, {"branch": 2, "at": "q = (0, 1/5, 0)", "equivalent_wavevectors": 2, "frequency_cm-1": 33, "speed_km_per_s": 3.9, "lifetime_ps": 25, "percent_of_heat": 1.8}], "heat_capacity_weighted_anharmonic_linewidth_percent_of_frequency": 2.2, "cubic_forces_at_classical_thermal_displacements_percent_of_harmonic": 15, "four_phonon_percent_of_heat_carrying_phonons_scattering": 14, "tunnelling_percent_of_conductivity": 7}, "structure": {"cell": {"a": 6.66, "b": 7.822, "c": 7.408, "beta": 114.51}, "sites": [["Fe", "4c", 0.25, 0.25, 0], ["H", "8f", 0.0928, 0.0395, 0.7034], ["P", "4e", 0, 0.42, 0.25], ["O", "4e", 0, 0.8857, 0.25], ["O", "8f", 0.0281, 0.3091, 0.0924], ["O", "8f", 0.2075, 0.4657, 0.8458]], "relaxed_in": "r²SCAN+U (U = 2.5 eV on Fe)", "starting_structure": "a calculated one from the Materials Project"}, "ground_state": {"method": "r²SCAN+U", "program": "dft", "energy_above_hull_meV_per_atom": 0, "magnetic_order": "antiferromagnetic"}, "notes_on_the_results": {"notes": ["The direction of the lowest principal value lies 21° from the normal to a and b.", "The conductivity would be 17% higher without four-phonon scattering, and unchanged in the relaxation-time approximation.", "Our own correction for the longest sound waves, which phono3py's mesh samples poorly, gives 14% of the conductivity.", "The grains' walls are taken to scatter every phonon. The conductivity in grains includes 0.41 W/(m K) of tunnelling, which was calculated again with the walls' scattering added to the modes' widths. The values by axis within one grain include tunnelling.", "Tunnelling isn't calculated again for the mean values without four-phonon scattering and with one isotope of each element, but is held at 0.41 W/(m K).", "By the fitted force constants, the lowest optical mode at Γ is 90 cm⁻¹, with 87% of its kinetic energy on O (61% on O2 and 20% on O3) and 12% on P; and the lowest mode of the waves that double the cell, at q = (0, 0, 1/2), is 66 cm⁻¹, with 56% of its kinetic energy on O (34% on O2 and 18% on O3), 22% on Fe and 21% on P. A mode can be low because its atoms are heavy, so these shares needn't show which atom is held most loosely.", "A separate calculation of its harmonic spectrum, by frozen waves, found no imaginary mode at its own wavevectors."]}, "run_times": {"this_property": ["Drawing of randomly displaced supercells: 3 s on 4 vCPUs (AMD EPYC).", "r²SCAN+U single point, 44 runs (spin-polarised): from 17 s (144 atoms, 2 k-points) to 79 s (180 atoms, 2×2×2 k-mesh) on 16 vCPUs (AMD EPYC), summing to 25 min.", "PBEsol+U single point, 2 runs (36 atoms, spin-polarised): 9 s (36 k-points) and 16 s (120 k-points) on 16 vCPUs (AMD EPYC).", "PBEsol+U relaxation (36 atoms, 36 k-points, spin-polarised, 8 steps): 18 s on 16 vCPUs (AMD EPYC).", "PBEsol+U single point with band energies, 3 runs (36 atoms, 120 k-points, spin-polarised): from 17 s (bands at 17 k-points) to 40 s (bands at 89 k-points) on 16 vCPUs (AMD EPYC), summing to 76 s.", "PBEsol+U DFPT permittivity and Born charges with their ground state (36 atoms, 48 k-points, further k-points of its own for the field's response, spin-polarised): 52 s on 16 vCPUs (AMD EPYC).", "phono3py and FourPhonon, phonon Boltzmann transport with three-phonon scattering and randomly sampled four-phonon processes, after a fit of force constants to given forces (18 atoms, 350 three-phonon q-points): 4.8 min on 16 vCPUs (Intel Xeon).", "Together these used 8.8 vCPU-hours."]}}